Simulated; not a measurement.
{"formula": "CsLi2(OH)3", "space_group": "P2_1/m", "property": "dielectric response", "method": {"name": "r²SCAN perturbation theory, at 0 K", "program": "dft"}, "notes": ["Harmonic stretches of bonds to H lie several per cent above the real ones.", "Any group that turns in the real crystal, and would add to the static permittivity, is held here in one orientation.", "The indices and the reflectance, at normal incidence, hold well below the gap and above the vibrations, and the polarisability is by Clausius and Mossotti's relation. A single permittivity is a mean over directions, and the single index and the reflectance follow from the mean electronic permittivity. The principal indices are listed lowest first, and the birefringence is their spread.", "Tensors have x along a and y in the plane of a and b, and a Born tensor is that of the atom at its site's listed position, with a row for each direction of the field. An element's sites are numbered in the structure's order.", "The listed frequencies are harmonic, at Γ and transverse, with each degenerate set given once. Stability away from Γ wasn't calculated.", "The remaining notes are on the crystal's structure and ground state.", "The gap in r²SCAN is typically 20 to 30% too narrow, by our tests."], "caution": "The crystal's structure or ground state is in some doubt; see the notes after the results.", "structure": {"cell": {"a": 6.321, "b": 5.291, "c": 6.354, "beta": 106.16}, "sites": [["Cs", "2e", 0.1563, 0.25, 0.2747], ["Li", "4f", 0.3497, 0.0035, 0.8156], ["O", "2e", 0.1182, 0.25, 0.7881], ["O", "2e", 0.5977, 0.25, 0.9295], ["O", "2e", 0.6838, 0.25, 0.4093], ["H", "2e", -0.0066, 0.25, 0.6592], ["H", "2e", 0.6219, 0.25, 0.5312], ["H", "2e", 0.7307, 0.25, 0.8842]], "relaxed_in": "r²SCAN", "starting_structure": "a calculated one from the Materials Project"}, "values": {"static_permittivity": 7.92, "electronic_permittivity": 2.55, "ionic_permittivity": 5.37, "refractive_index": 1.6, "principal_refractive_indices": [1.593, 1.6, 1.602], "birefringence": 0.009, "reflectance_below_the_gap": 0.053, "electronic_polarisability_Å3_per_formula_unit": 8.31, "static_permittivity_tensor": [[8.26, 0, 1.37], [0, 7.48, 0], [1.37, 0, 8.02]], "electronic_permittivity_tensor": [[2.55, 0, 0.01], [0, 2.56, 0], [0.01, 0, 2.55]], "born_charges_e": [{"site": "Cs", "mean": 1.29, "tensor": [[1.24, 0, -0.04], [0, 1.3, 0], [-0.05, 0, 1.33]]}, {"site": "Li", "mean": 1.0, "tensor": [[1.02, 0, 0.02], [0, 1.01, 0.03], [0.02, 0.02, 0.98]]}, {"site": "O1", "mean": -1.5, "tensor": [[-1.49, 0, 0.05], [0, -1.56, 0], [0.02, 0, -1.45]]}, {"site": "O2", "mean": -1.35, "tensor": [[-1.18, 0, -0.12], [0, -1.45, 0], [-0.05, 0, -1.42]]}, {"site": "O3", "mean": -1.42, "tensor": [[-1.41, 0, -0.21], [0, -1.47, 0], [-0.27, 0, -1.39]]}, {"site": "H1", "mean": 0.37, "tensor": [[0.42, 0, 0.06], [0, 0.36, 0], [0.08, 0, 0.34]]}, {"site": "H2", "mean": 0.29, "tensor": [[0.24, 0, 0.15], [0, 0.38, 0], [0.17, 0, 0.25]]}, {"site": "H3", "mean": 0.31, "tensor": [[0.15, 0, 0.06], [0, 0.4, 0], [0.06, 0, 0.37]]}], "infrared_active_frequencies_cm-1": [99, 104, 112, 156, 197, 238, 264, 305, 318, 322, 377, 424, 448, 477, 506, 533, 587, 674, 676, 808, 840, 3680, 3799, 3821], "permittivity_that_each_adds": [0.97, 1.08, 0.89, 0.52, 0.12, 0.04, 0.0, 0.01, 0.13, 0.03, 0.02, 0.58, 0.42, 0.13, 0.01, 0.21, 0.02, 0.03, 0.07, 0.06, 0.02, 0.0, 0.0, 0.0], "other_optical_frequencies_cm-1": [55, 61, 62, 124, 151, 186, 196, 226, 251, 263, 301, 304, 319, 366, 443, 455, 521, 535, 594, 595, 673, 677, 824, 832, 3677, 3798, 3820], "highest_polar_longitudinal_frequency_cm-1": 3822}, "ground_state": {"method": "r²SCAN", "program": "dft", "energy_above_hull_meV_per_atom": 0, "magnetic_order": "none"}, "notes_on_the_results": {"notes": ["Of the 5.37 that the ions add to the mean permittivity, 1.08 comes from the vibration at 104 cm⁻¹ (kinetic energy 56% O, 32% Cs and 10% Li), 0.97 from that at 99 cm⁻¹ (54% O, 32% Cs and 12% Li) and 0.89 from that at 112 cm⁻¹ (52% O, 32% Cs and 15% Li). The polar vibrations' mean frequency, weighted by what each adds and taken over inverse squares, is 133 cm⁻¹.", "The lowest optical vibration's kinetic energy is 90% Cs, and the highest one's 94% H.", "The structure's symmetry forbids piezoelectricity.", "The remaining notes are on the crystal's structure and ground state.", "Learned potentials relaxed some other structures of this formula and put them higher, and DFT didn't calculate them, so one may still be lower."], "on_the_method": {"known_error": "In our tests against measurements, in r²SCAN, electronic permittivities of main-group and closed-shell compounds were typically 4% too high (65 crystals), and static ones under 20 were 4% off (85, mostly measured at room temperature), but no tested crystal was molecular or hydrogen-bonded."}}, "run_times": {"this_property": ["r²SCAN DFPT Γ-point phonons, permittivity and Born charges with their ground state (18 atoms, 54 k-points, further k-points of its own for the field's response): 25 s on 16 vCPUs (Intel Xeon)."]}}